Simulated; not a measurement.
{"material": "Zn on AlP(001)", "family": "semiconductors under one contact", "design": {"semiconductor": "AlP", "face": "(001)", "contact": "Zn"}, "name": "Zn on AlP(001)", "semiconductor": "AlP", "semiconductor_face": "(001)", "contact": "Zn", "contact_structure": "hcp", "contact_space_group": "P6_3/mmc", "spin": "none, so any magnetic order is left out", "terminating_element": null, "segregated_element": null, "method": "Periodic cells of alternating semiconductor and contact, each with two interfaces and its own orientation of the contact, which takes the strain. The learned potential PET-MAD chose each cell's endings and arrangement. Our DFT code then relaxed all but the semiconductor's middle in r²SCAN (PAW, 480 eV). A barrier joins r²SCAN's Fermi level to the bulk's HSE06 band edges through the electrostatic potential in that middle, with spin–orbit coupling in the valence edge. It and the interface energy are means of the cell's two interfaces. The interface energy is against the bulk semiconductor and the strained contact, whose strain energy is r²SCAN's, at the chemical potentials given, which are in the middle of any range that is left free, and against the pure element for any added atoms. What any stress in that crystal adds to their difference is taken out. The comparison with measurements doesn't test that strain energy. The interface energy with no reservoir has each cell at the potentials that favour it least, of those that the two crystals allow. A relaxation has settled once its forces are under 0.12 eV/Å and the next step promises under 0.03 eV, or once they are under 0.35 eV/Å and two steps have gained under 0.03 eV.", "check_against_measurements": {"summary": "The calculated electron barriers were compared with 84 published values, for cleanly laid metals and a few silicides on 16 semiconductors, and their difference between two semiconductors under one contact was 0.42 eV off (root mean square), or 0.38 eV without two partly finished cases. Diamond, SiC, GaN and ZnO were then set aside, as their barriers had been 0.6 to 1.2 eV off in separate checks of changing the contact, and on the other eleven it was 0.30 eV off, against 0.58 eV for predicting none, with barriers that were 0.16 eV too low on average, and nearly 0.4 eV on ZnS, ZnTe and CdTe. The difference between two contacts on one III–V crystal was worse than predicting none, and so was that between two nitrides or other such compounds on Si or Ge. On Ge, counting a later comparison, six of the seven contacts that were calculated under 0.35 eV measure 0.49 to 0.60. The ordered alloys, InAs, GaSb, AlSb, AlP, BP, BAs, BeTe, CdSe, the polar faces of CdS, compound contacts on any of these but Si and Ge, hole barriers, interface energies and the effect of changing the face are unchecked.", "properties": {"electron barrier": {"bar": "missed, with an error in a change of 0.42 eV, against a bar of 0.40 and 1.50 for predicting no change, once two partly finished cases are counted", "least_change_taken_as_resolved": "0.45 eV"}}, "failed": {"a barrier's change between two contacts on one III–V crystal": "an error in a change of 0.22 eV, against a bar of 0.40 and 0.17 for predicting no change", "a barrier's change between two nitrides or other such compounds on Si or Ge": "an error in a change of 0.36 eV, against a bar of 0.40 and 0.26 for predicting no change"}}, "notes": ["every interface is clean and at 0 K; the search lets the outer 3 to 4 Å of each crystal mix, which for a reactive metal can take up most or all of the contact, as that may be only 11 Å thick", "the search is short and can miss the lowest arrangement, and the barriers have no image lowering or band bending", "the k-mesh is shifted to leave out the zone's centre, so states at a band's very edge aren't sampled; a negative barrier means that the Fermi level lies in the band, and its size is rough", "VASP supplied the band edges' small steps from the k-mesh to the true extrema, and the spin–orbit shift"], "caution": "Some of these results are doubtful; see the notes after them.", "electron_barrier_eV": 0.81, "hole_barrier_eV": 1.45, "hse06_band_gap_eV": 2.26, "interface_energy_J_per_m2": 0.56, "interface_energy_with_no_reservoir_J_per_m2": 0.96, "values_are": "means over the cells", "cells_without_a_result": 0, "barrier_standard_error_eV": null, "barrier_standard_error_is": null, "chemical_potentials_against_the_elements_eV": {"Al": -0.75, "P": -0.75, "Zn": 0.0}, "cells": [{"contact_face": "(0001)", "contact_strains_percent": [2.0, -1.8], "area_angstrom2": 89.8, "formula": "Al54P60Zn74", "electron_barrier_eV": 0.82, "hole_barrier_eV": 1.44, "interface_energy_J_per_m2": 0.51, "rough_electron_barriers_at_the_semiconductors_upper_and_lower_faces_from_the_field_in_its_middle_eV": null, "k_mesh": [4, 2, 1], "largest_force_eV_per_angstrom": 0.033, "relaxation_settled": true, "thickest_mixed_layer_angstrom": 0.0, "contact_atoms": 74, "contact_atoms_over_3.6_angstrom_from_the_semiconductors": 54, "structure_from_the_learned_potential": {"lattice_angstrom": [[-7.738, 0.0, 0.0], [-3.869, -11.608, 0.0], [-1.362, -4.879, 38.755]], "species": ["Zn", "Zn", "Zn", "Zn", "Zn", "Zn", "Zn", "Zn", "Zn", "Zn", "Zn", "Zn", "Zn", "Zn", "Zn", "Zn", "Zn", "Zn", "Zn", "Zn", "Zn", "Zn", "Zn", "P", "P", "P", "P", "P", "P", "Al", "Al", "Al", "Al", "Al", "Al", "P", "P", "P", "P", "P", "P", "Al", "Al", "Al", "Al", "Al", "Al", "P", "P", "P", "P", "P", "P", "Al", "Al", "Al", "Al", "Al", "Al", "P", "P", "P", "P", "P", "P", "Al", "Al", "Al", "Al", "Al", "Al", "P", "P", "P", "P", "P", "P", "Al", "Al", "Al", "Al", "Al", "Al", "P", "P", "P", "P", "P", "P", "Al", "Al", "Al", "Al", "Al", "Al", "P", "P", "P", "P", "P", "P", "Al", "Al", "Al", "Al", "Al", "Al", "P", "P", "P", "P", "P", "P", "Al", "Al", "Al", "Al", "Al", "Al", "P", "P", "P", "P", "P", "P", "Al", "Al", "Al", "Al", "Al", "Al", "P", "P", "P", "P", "P", "P", "Zn", "Zn", "Zn", "Zn", "Zn", "Zn", "Zn", "Zn", "Zn", "Zn", "Zn", "Zn", "Zn", "Zn", "Zn", "Zn", "Zn", "Zn", "Zn", "Zn", "Zn", "Zn", "Zn", "Zn", "Zn", "Zn", "Zn", "Zn", "Zn", "Zn", "Zn", "Zn", "Zn", "Zn", "Zn", "Zn", "Zn", "Zn", "Zn", "Zn", "Zn", "Zn", "Zn", "Zn", "Zn", "Zn", "Zn", "Zn", "Zn", "Zn", "Zn"], "cartesian_positions_angstrom": [[-3.836, -4.472, -16.723], [-6.452, -9.063, -16.76], [-8.977, -9.081, -16.734], [-2.508, -6.736, -16.714], [-5.204, -6.732, -16.714], [-6.429, -4.407, -16.707], [-8.983, -4.434, -16.644], [-2.538, -2.086, -16.653], [-5.148, -2.089, -16.607], [-5.157, -11.437, -16.417], [-7.701, -11.388, -16.507], [-10.266, -11.424, -16.481], [-3.86, -9.194, -16.362], [-7.716, -2.171, -16.223], [-7.722, -6.824, -16.145], [-3.862, -7.368, -14.581], [-3.849, -3.086, -14.538], [-5.664, -9.741, -14.342], [-9.813, -9.751, -14.359], [-9.233, -5.829, -14.32], [-6.225, -5.818, -14.334], [-6.326, -1.891, -14.171], [-1.355, -1.888, -14.164], [-5.781, -3.912, -13.067], [-1.953, -3.91, -13.072], [-5.777, -7.772, -13.042], [-9.695, -7.782, -13.044], [-5.829, 0.013, -12.996], [-1.906, 0.008, -12.995], [-3.868, -0.004, -11.68], [-7.734, -3.82, -11.651], [-7.737, -7.743, -11.645], [-3.867, -11.56, -11.614], [-3.868, -3.91, -11.609], [-3.868, -7.758, -11.579], [-7.74, -5.787, -10.311], [-7.737, -9.678, -10.29], [-3.868, -1.94, -10.3], [-7.738, -1.914, -10.272], [-3.868, -5.82, -10.247], [-3.868, -9.667, -10.217], [-5.797, -1.937, -8.907], [-1.94, -1.937, -8.907], [-5.815, -5.802, -8.893], [-9.658, -9.667, -8.884], [-9.661, -5.802, -8.891], [-5.816, -9.667, -8.884], [-5.806, -3.868, -7.533], [-1.932, -3.867, -7.532], [-1.941, -0.004, -7.534], [-5.797, -0.004, -7.535], [-9.663, -7.732, -7.524], [-5.814, -7.732, -7.525], [-7.738, -7.736, -6.146], [-7.738, -3.868, -6.155], [-3.869, -7.737, -6.158], [-3.87, -3.87, -6.158], [-3.869, -0.002, -6.154], [0.001, -0.0, -6.162], [-7.738, -5.804, -4.788], [-7.738, -1.935, -4.788], [-3.869, -5.804, -4.788], [-3.869, -1.935, -4.788], [-7.738, -9.673, -4.788], [-3.869, -9.673, -4.788], [-5.804, -9.673, -3.42], [-5.804, -5.804, -3.42], [-9.673, -9.673, -3.42], [-1.935, -5.804, -3.42], [-1.935, -1.935, -3.42], [-5.804, -1.935, -3.42], [-5.804, -7.738, -2.052], [-5.804, -3.869, -2.052], [-9.673, -7.738, -2.052], [-1.935, -3.869, -2.052], [-1.935, 0.0, -2.052], [-5.804, 0.0, -2.052], [-3.869, -11.608, -0.684], [-3.869, -7.738, -0.684], [-7.738, -11.608, -0.684], [-7.738, -7.738, -0.684], [-7.738, -3.869, -0.684], [-3.869, -3.869, -0.684], [-3.869, -9.673, 0.684], [-3.869, -5.804, 0.684], [-7.738, -9.673, 0.684], [-7.738, -5.804, 0.684], [-7.738, -1.935, 0.684], [-3.869, -1.935, 0.684], [-5.804, -1.935, 2.052], [-9.673, -9.673, 2.052], [-1.935, -1.935, 2.052], [-5.804, -9.673, 2.052], [-5.804, -5.804, 2.052], [-1.935, -5.804, 2.052], [-9.673, -11.608, 3.42], [-9.673, -7.738, 3.42], [-5.804, -11.608, 3.42], [-5.804, -7.738, 3.42], [-5.804, -3.869, 3.42], [-1.935, -3.869, 3.42], [-3.869, -3.869, 4.788], [-7.738, -11.608, 4.788], [-7.738, -3.869, 4.788], [-3.869, -11.608, 4.788], [-3.869, -7.738, 4.788], [-7.738, -7.738, 4.788], [-3.87, -1.935, 6.158], [-7.739, -9.675, 6.156], [-7.738, -1.935, 6.159], [-3.869, -9.675, 6.155], [-3.87, -5.802, 6.155], [-7.739, -5.803, 6.157], [-9.674, -5.801, 7.527], [-9.674, -9.679, 7.527], [-5.803, -9.678, 7.525], [-5.803, -5.8, 7.527], [-5.803, -1.936, 7.532], [-1.935, -1.935, 7.53], [-9.677, -7.74, 8.89], [-5.805, -7.74, 8.889], [-1.935, -3.869, 8.906], [-5.802, -0.002, 8.908], [-5.803, -3.87, 8.908], [-5.807, -11.608, 8.905], [-3.872, -7.743, 10.251], [-7.74, -7.743, 10.25], [-3.867, -3.864, 10.274], [-7.74, -0.005, 10.269], [-7.739, -3.863, 10.276], [-3.868, -0.003, 10.279], [-3.871, -5.814, 11.634], [-3.878, -9.672, 11.634], [-7.741, -5.813, 11.633], [-3.861, -1.938, 11.66], [-7.738, -1.929, 11.656], [-7.741, -9.665, 11.644], [-9.66, -5.965, 12.855], [-5.821, -5.958, 12.852], [-9.671, -9.497, 12.854], [-5.818, -9.502, 12.868], [-1.925, -1.931, 12.903], [-5.803, -1.931, 12.885], [-3.878, -5.419, 14.567], [-3.879, -10.146, 14.574], [-3.884, -0.797, 14.75], [-7.75, -3.162, 14.783], [-7.754, -7.777, 14.89], [-5.176, -7.778, 14.926], [-10.33, -7.78, 14.922], [-2.6, -3.172, 15.146], [-5.166, -3.175, 15.129], [-1.307, -0.804, 15.189], [-6.459, -0.792, 15.164], [-9.042, -10.126, 15.262], [-6.457, -10.126, 15.266], [-9.054, -5.444, 15.285], [-6.447, -5.442, 15.279], [-2.591, -0.047, 17.468], [-5.196, -0.038, 17.504], [-3.892, -2.349, 17.35], [-7.761, -0.016, 17.418], [-6.482, -2.37, 17.451], [-5.176, -4.673, 17.518], [-1.316, -2.366, 17.545], [-7.767, -4.689, 17.501], [-6.446, -7.02, 17.439], [-2.601, -4.686, 17.52], [-9.068, -7.016, 17.456], [-7.764, -9.319, 17.451], [-3.887, -6.965, 17.182], [-10.356, -9.297, 17.476], [-5.165, -9.299, 17.501], [-6.484, -10.08, 19.779], [-9.056, -10.11, 19.848], [-3.894, -0.82, 19.685], [-3.887, -10.076, 19.733], [-6.463, -0.794, 19.807], [-5.182, -3.136, 19.774], [-1.316, -0.825, 19.833], [-7.775, -3.146, 19.772], [-6.482, -5.433, 19.836], [-2.588, -3.159, 19.841], [-9.066, -5.479, 20.03], [-7.772, -7.742, 19.695], [-3.888, -5.45, 19.733], [-10.337, -7.746, 19.788], [-5.185, -7.723, 19.785]]}, "structure_relaxed_in_r2scan": {"lattice_angstrom": [[-7.738, 0.0, 0.0], [-3.869, -11.608, 0.0], [-1.414, -4.978, 38.572]], "species": ["Zn", "Zn", "Zn", "Zn", "Zn", "Zn", "Zn", "Zn", "Zn", "Zn", "Zn", "Zn", "Zn", "Zn", "Zn", "Zn", "Zn", "Zn", "Zn", "Zn", "Zn", "Zn", "Zn", "P", "P", "P", "P", "P", "P", "Al", "Al", "Al", "Al", "Al", "Al", "P", "P", "P", "P", "P", "P", "Al", "Al", "Al", "Al", "Al", "Al", "P", "P", "P", "P", "P", "P", "Al", "Al", "Al", "Al", "Al", "Al", "P", "P", "P", "P", "P", "P", "Al", "Al", "Al", "Al", "Al", "Al", "P", "P", "P", "P", "P", "P", "Al", "Al", "Al", "Al", "Al", "Al", "P", "P", "P", "P", "P", "P", "Al", "Al", "Al", "Al", "Al", "Al", "P", "P", "P", "P", "P", "P", "Al", "Al", "Al", "Al", "Al", "Al", "P", "P", "P", "P", "P", "P", "Al", "Al", "Al", "Al", "Al", "Al", "P", "P", "P", "P", "P", "P", "Al", "Al", "Al", "Al", "Al", "Al", "P", "P", "P", "P", "P", "P", "Zn", "Zn", "Zn", "Zn", "Zn", "Zn", "Zn", "Zn", "Zn", "Zn", "Zn", "Zn", "Zn", "Zn", "Zn", "Zn", "Zn", "Zn", "Zn", "Zn", "Zn", "Zn", "Zn", "Zn", "Zn", "Zn", "Zn", "Zn", "Zn", "Zn", "Zn", "Zn", "Zn", "Zn", "Zn", "Zn", "Zn", "Zn", "Zn", "Zn", "Zn", "Zn", "Zn", "Zn", "Zn", "Zn", "Zn", "Zn", "Zn", "Zn", "Zn"], "cartesian_positions_angstrom": [[-3.818, -4.402, -16.733], [-6.441, -9.019, -16.676], [-8.94, -9.038, -16.636], [-2.518, -6.676, -16.668], [-5.144, -6.672, -16.663], [-6.4, -4.371, -16.658], [-8.975, -4.383, -16.626], [-2.535, -2.036, -16.644], [-5.101, -2.052, -16.621], [-5.132, -11.391, -16.443], [-7.677, -11.33, -16.558], [-10.236, -11.395, -16.454], [-3.835, -9.152, -16.366], [-7.7, -2.122, -16.361], [-7.705, -6.737, -16.27], [-3.867, -7.379, -14.54], [-3.848, -3.058, -14.523], [-5.491, -9.742, -14.319], [-9.925, -9.738, -14.327], [-9.148, -5.852, -14.312], [-6.272, -5.863, -14.324], [-6.328, -1.919, -14.231], [-1.353, -1.916, -14.228], [-5.795, -3.938, -13.09], [-1.96, -3.932, -13.093], [-5.793, -7.797, -13.022], [-9.703, -7.782, -13.028], [-5.85, -0.01, -13.027], [-1.905, -0.017, -13.034], [-3.876, -0.013, -11.728], [-7.743, -3.826, -11.671], [-7.745, -7.757, -11.638], [-3.879, -11.581, -11.638], [-3.877, -3.917, -11.632], [-3.878, -7.752, -11.572], [-7.746, -5.788, -10.314], [-7.746, -9.699, -10.299], [-3.875, -1.941, -10.321], [-7.744, -1.925, -10.278], [-3.875, -5.812, -10.244], [-3.874, -9.68, -10.23], [-5.8, -1.941, -8.922], [-1.949, -1.942, -8.922], [-5.826, -5.803, -8.898], [-9.664, -9.68, -8.895], [-9.662, -5.805, -8.896], [-5.824, -9.678, -8.897], [-5.809, -3.867, -7.536], [-1.937, -3.867, -7.536], [-1.945, -0.011, -7.537], [-5.801, -0.012, -7.536], [-9.668, -7.74, -7.531], [-5.817, -7.739, -7.532], [-7.741, -7.738, -6.151], [-7.741, -3.867, -6.159], [-3.872, -7.738, -6.162], [-3.872, -3.871, -6.16], [-3.872, -0.003, -6.157], [-0.003, -0.002, -6.165], [-7.738, -5.804, -4.788], [-7.738, -1.935, -4.788], [-3.869, -5.804, -4.788], [-3.869, -1.935, -4.788], [-7.738, -9.673, -4.788], [-3.869, -9.673, -4.788], [-5.804, -9.673, -3.42], [-5.804, -5.804, -3.42], [-9.673, -9.673, -3.42], [-1.935, -5.804, -3.42], [-1.935, -1.935, -3.42], [-5.804, -1.935, -3.42], [-5.804, -7.738, -2.052], [-5.804, -3.869, -2.052], [-9.673, -7.738, -2.052], [-1.935, -3.869, -2.052], [-1.935, 0.0, -2.052], [-5.804, 0.0, -2.052], [-3.869, -11.608, -0.684], [-3.869, -7.738, -0.684], [-7.738, -11.608, -0.684], [-7.738, -7.738, -0.684], [-7.738, -3.869, -0.684], [-3.869, -3.869, -0.684], [-3.869, -9.673, 0.684], [-3.869, -5.804, 0.684], [-7.738, -9.673, 0.684], [-7.738, -5.804, 0.684], [-7.738, -1.935, 0.684], [-3.869, -1.935, 0.684], [-5.804, -1.935, 2.052], [-9.673, -9.673, 2.052], [-1.935, -1.935, 2.052], [-5.804, -9.673, 2.052], [-5.804, -5.804, 2.052], [-1.935, -5.804, 2.052], [-9.673, -11.608, 3.42], [-9.673, -7.738, 3.42], [-5.804, -11.608, 3.42], [-5.804, -7.738, 3.42], [-5.804, -3.869, 3.42], [-1.935, -3.869, 3.42], [-3.869, -3.869, 4.788], [-7.738, -11.608, 4.788], [-7.738, -3.869, 4.788], [-3.869, -11.608, 4.788], [-3.869, -7.738, 4.788], [-7.738, -7.738, 4.788], [-3.864, -1.934, 6.165], [-7.733, -9.673, 6.161], [-7.733, -1.933, 6.167], [-3.864, -9.673, 6.161], [-3.865, -5.801, 6.161], [-7.733, -5.801, 6.162], [-9.668, -5.793, 7.539], [-9.668, -9.674, 7.538], [-5.798, -9.673, 7.538], [-5.797, -5.793, 7.541], [-5.796, -1.929, 7.548], [-1.93, -1.93, 7.547], [-9.664, -7.733, 8.899], [-5.795, -7.733, 8.901], [-1.924, -3.864, 8.923], [-5.79, 0.008, 8.923], [-5.794, -3.862, 8.924], [-5.8, -11.6, 8.919], [-3.858, -7.735, 10.268], [-7.73, -7.734, 10.275], [-3.857, -3.845, 10.299], [-7.73, -0.004, 10.286], [-7.727, -3.854, 10.304], [-3.857, 0.011, 10.311], [-3.855, -5.804, 11.648], [-3.863, -9.662, 11.64], [-7.715, -5.807, 11.66], [-3.853, -1.924, 11.69], [-7.727, -1.917, 11.678], [-7.718, -9.648, 11.681], [-9.647, -5.981, 12.851], [-5.794, -6.037, 12.865], [-9.672, -9.512, 12.86], [-5.779, -9.471, 12.888], [-1.913, -1.942, 12.921], [-5.798, -1.975, 12.911], [-3.878, -5.403, 14.567], [-3.884, -10.113, 14.684], [-3.885, -0.821, 14.851], [-7.751, -3.12, 14.941], [-7.753, -7.774, 15.044], [-5.174, -7.747, 14.982], [-10.332, -7.767, 15.004], [-2.607, -3.162, 15.136], [-5.164, -3.175, 15.133], [-1.298, -0.775, 15.161], [-6.459, -0.79, 15.158], [-9.028, -10.136, 15.223], [-6.466, -10.14, 15.229], [-9.038, -5.421, 15.235], [-6.459, -5.424, 15.235], [-2.617, -0.075, 17.403], [-5.204, -0.069, 17.46], [-3.911, -2.362, 17.328], [-7.778, -0.028, 17.38], [-6.5, -2.384, 17.397], [-5.187, -4.689, 17.446], [-1.331, -2.38, 17.46], [-7.786, -4.668, 17.44], [-6.473, -7.024, 17.387], [-2.634, -4.697, 17.437], [-9.085, -7.008, 17.422], [-7.783, -9.327, 17.391], [-3.917, -6.986, 17.251], [-10.37, -9.325, 17.408], [-5.181, -9.338, 17.414], [-6.503, -10.12, 19.653], [-9.078, -10.147, 19.763], [-3.916, -0.843, 19.661], [-3.906, -10.113, 19.631], [-6.48, -0.831, 19.741], [-5.209, -3.154, 19.669], [-1.336, -0.838, 19.727], [-7.795, -3.147, 19.718], [-6.502, -5.442, 19.726], [-2.606, -3.16, 19.748], [-9.072, -5.471, 19.855], [-7.789, -7.764, 19.649], [-3.902, -5.454, 19.669], [-10.345, -7.763, 19.708], [-5.2, -7.752, 19.671]]}}, {"contact_face": "(0001)", "contact_strains_percent": [4.1, 0.2], "area_angstrom2": 74.9, "formula": "Al40P45Zn61", "electron_barrier_eV": 0.78, "hole_barrier_eV": 1.48, "interface_energy_J_per_m2": 0.64, "rough_electron_barriers_at_the_semiconductors_upper_and_lower_faces_from_the_field_in_its_middle_eV": null, "k_mesh": [6, 2, 1], "largest_force_eV_per_angstrom": 0.044, "relaxation_settled": true, "thickest_mixed_layer_angstrom": 0.0, "contact_atoms": 61, "contact_atoms_over_3.6_angstrom_from_the_semiconductors": 44, "structure_from_the_learned_potential": {"lattice_angstrom": [[3.869, 3.869, 0.0], [-11.608, 7.738, 0.0], [2.442, -0.363, 35.778]], "species": ["Zn", "Zn", "Zn", "Zn", "Zn", "Zn", "Zn", "Zn", "Zn", "Zn", "Zn", "Zn", "Zn", "Zn", "Zn", "Zn", "Zn", "Zn", "Zn", "P", "P", "P", "P", "P", "Al", "Al", "Al", "Al", "Al", "P", "P", "P", "P", "P", "Al", "Al", "Al", "Al", "Al", "P", "P", "P", "P", "P", "Al", "Al", "Al", "Al", "Al", "P", "P", "P", "P", "P", "Al", "Al", "Al", "Al", "Al", "P", "P", "P", "P", "P", "Al", "Al", "Al", "Al", "Al", "P", "P", "P", "P", "P", "Al", "Al", "Al", "Al", "Al", "P", "P", "P", "P", "P", "Al", "Al", "Al", "Al", "Al", "P", "P", "P", "P", "P", "Al", "Al", "Al", "Al", "Al", "P", "P", "P", "P", "P", "Zn", "Zn", "Zn", "Zn", "Zn", "Zn", "Zn", "Zn", "Zn", "Zn", "Zn", "Zn", "Zn", "Zn", "Zn", "Zn", "Zn", "Zn", "Zn", "Zn", "Zn", "Zn", "Zn", "Zn", "Zn", "Zn", "Zn", "Zn", "Zn", "Zn", "Zn", "Zn", "Zn", "Zn", "Zn", "Zn", "Zn", "Zn", "Zn", "Zn", "Zn", "Zn"], "cartesian_positions_angstrom": [[-3.882, 7.372, -13.996], [-0.632, 4.254, -13.879], [-7.079, 10.553, -13.916], [-8.987, 8.513, -13.87], [-3.147, 4.89, -13.871], [-0.01, 1.635, -13.77], [-8.374, 6.017, -13.767], [-5.747, 5.451, -13.775], [-6.432, 8.019, -13.731], [-1.286, 6.769, -13.694], [-2.549, 2.384, -13.617], [1.933, 3.722, -13.544], [-9.695, 9.623, -11.795], [-3.876, 3.868, -11.601], [-7.755, 7.736, -11.57], [-2.678, 7.751, -11.67], [3.737, 3.896, -11.584], [0.116, 3.882, -11.501], [-5.172, 7.731, -11.563], [-3.842, 5.884, -10.413], [-7.767, 5.723, -10.393], [0.019, 5.826, -10.279], [-7.765, 9.7, -10.225], [0.013, 1.923, -10.194], [-5.795, 5.798, -8.97], [-1.938, 5.83, -8.934], [-5.766, 9.646, -8.898], [-1.98, 1.948, -8.86], [-9.665, 9.67, -8.789], [-5.809, 7.711, -7.554], [-5.798, 3.886, -7.561], [-1.944, 3.9, -7.541], [-9.66, 7.702, -7.51], [1.93, 3.89, -7.492], [-11.602, 7.736, -6.139], [-3.863, 7.738, -6.17], [-7.724, 7.733, -6.146], [-0.019, 3.876, -6.144], [-3.875, 3.873, -6.159], [0.0, 1.935, -4.788], [-7.738, 5.804, -4.788], [-7.738, 9.673, -4.788], [0.0, 5.804, -4.788], [-3.869, 5.804, -4.788], [-5.804, 9.673, -3.42], [-1.935, 5.804, -3.42], [-5.804, 5.804, -3.42], [-9.673, 9.673, -3.42], [-1.935, 1.935, -3.42], [-9.673, 7.738, -2.052], [-5.804, 3.869, -2.052], [-5.804, 7.738, -2.052], [1.935, 3.869, -2.052], [-1.935, 3.869, -2.052], [-3.869, 7.738, -0.684], [0.0, 3.869, -0.684], [-3.869, 3.869, -0.684], [-7.738, 7.738, -0.684], [0.0, 0.0, -0.684], [-7.738, 5.804, 0.684], [0.0, 5.804, 0.684], [-3.869, 5.804, 0.684], [-7.738, 9.673, 0.684], [0.0, 1.935, 0.684], [-1.935, 5.804, 2.052], [-9.673, 9.673, 2.052], [-1.935, 1.935, 2.052], [-5.804, 5.804, 2.052], [-5.804, 9.673, 2.052], [-5.804, 3.869, 3.42], [1.935, 3.869, 3.42], [-1.935, 3.869, 3.42], [-5.804, 7.738, 3.42], [-9.673, 7.738, 3.42], [0.0, 3.869, 4.788], [-7.738, 7.738, 4.788], [0.0, 0.0, 4.788], [-3.869, 3.869, 4.788], [-3.869, 7.738, 4.788], [0.009, 5.802, 6.162], [-7.752, 9.675, 6.158], [-0.002, 1.935, 6.166], [-3.858, 5.802, 6.158], [-7.745, 5.802, 6.157], [-5.8, 5.797, 7.504], [-5.818, 9.689, 7.516], [-1.921, 5.786, 7.527], [1.928, 1.942, 7.543], [-1.933, 1.928, 7.544], [-5.822, 7.735, 8.863], [-5.779, 3.866, 8.885], [-9.694, 7.737, 8.912], [-1.919, 3.867, 8.926], [1.925, 3.87, 8.929], [-3.875, 7.748, 10.175], [-7.742, 7.768, 10.237], [-3.857, 3.822, 10.271], [-0.016, 0.017, 10.305], [0.006, 3.85, 10.324], [-3.891, 5.832, 11.606], [-7.72, 5.795, 11.608], [-7.728, 9.656, 11.636], [0.008, 5.8, 11.685], [0.007, 1.924, 11.723], [-1.928, 5.907, 12.904], [-9.63, 9.516, 12.92], [-5.82, 9.737, 12.898], [-1.941, 1.892, 12.963], [-5.805, 5.726, 12.977], [-3.974, 7.744, 13.205], [-7.68, 9.429, 14.904], [-9.592, 7.511, 14.968], [-2.279, 7.984, 15.009], [-3.609, 3.543, 15.063], [3.322, 4.247, 15.061], [0.795, 4.834, 15.189], [-1.104, 2.938, 15.201], [-7.042, 6.856, 15.157], [-4.392, 6.062, 15.256], [-5.141, 8.771, 15.219], [1.396, 2.316, 15.333], [-1.76, 5.436, 15.338], [-5.944, 5.746, 17.459], [-3.322, 5.098, 17.512], [-3.984, 7.69, 17.381], [-1.376, 7.067, 17.379], [-2.669, 2.491, 17.487], [-0.095, 1.829, 17.491], [-9.116, 8.946, 17.49], [-0.718, 4.424, 17.482], [1.878, 3.782, 17.48], [-7.204, 10.874, 17.392], [-8.532, 6.416, 17.374], [-6.583, 8.332, 17.422], [-7.008, 6.798, 19.654], [-4.416, 6.159, 19.737], [-5.063, 8.721, 19.664], [-2.502, 8.081, 19.619], [-3.741, 3.58, 19.658], [-1.168, 2.926, 19.703], [1.411, 2.281, 19.751], [-1.809, 5.502, 19.66], [0.794, 4.855, 19.683], [3.38, 4.231, 19.737], [-9.591, 7.432, 19.68], [-7.621, 9.401, 19.785]]}, "structure_relaxed_in_r2scan": {"lattice_angstrom": [[3.869, 3.869, 0.0], [-11.608, 7.738, 0.0], [2.511, -0.339, 35.767]], "species": ["Zn", "Zn", "Zn", "Zn", "Zn", "Zn", "Zn", "Zn", "Zn", "Zn", "Zn", "Zn", "Zn", "Zn", "Zn", "Zn", "Zn", "Zn", "Zn", "P", "P", "P", "P", "P", "Al", "Al", "Al", "Al", "Al", "P", "P", "P", "P", "P", "Al", "Al", "Al", "Al", "Al", "P", "P", "P", "P", "P", "Al", "Al", "Al", "Al", "Al", "P", "P", "P", "P", "P", "Al", "Al", "Al", "Al", "Al", "P", "P", "P", "P", "P", "Al", "Al", "Al", "Al", "Al", "P", "P", "P", "P", "P", "Al", "Al", "Al", "Al", "Al", "P", "P", "P", "P", "P", "Al", "Al", "Al", "Al", "Al", "P", "P", "P", "P", "P", "Al", "Al", "Al", "Al", "Al", "P", "P", "P", "P", "P", "Zn", "Zn", "Zn", "Zn", "Zn", "Zn", "Zn", "Zn", "Zn", "Zn", "Zn", "Zn", "Zn", "Zn", "Zn", "Zn", "Zn", "Zn", "Zn", "Zn", "Zn", "Zn", "Zn", "Zn", "Zn", "Zn", "Zn", "Zn", "Zn", "Zn", "Zn", "Zn", "Zn", "Zn", "Zn", "Zn", "Zn", "Zn", "Zn", "Zn", "Zn", "Zn"], "cartesian_positions_angstrom": [[-3.888, 7.373, -13.972], [-0.684, 4.225, -13.817], [-7.081, 10.566, -13.892], [-8.984, 8.516, -13.88], [-3.192, 4.863, -13.861], [-0.053, 1.614, -13.785], [-8.379, 6.032, -13.812], [-5.796, 5.44, -13.821], [-6.427, 8.015, -13.778], [-1.316, 6.758, -13.702], [-2.608, 2.346, -13.605], [1.894, 3.696, -13.564], [-9.703, 9.614, -11.807], [-3.945, 3.869, -11.585], [-7.736, 7.75, -11.578], [-2.652, 7.736, -11.644], [3.675, 3.891, -11.576], [0.159, 3.899, -11.471], [-5.147, 7.757, -11.577], [-3.84, 5.884, -10.404], [-7.765, 5.737, -10.394], [0.046, 5.836, -10.259], [-7.75, 9.707, -10.217], [0.03, 1.921, -10.203], [-5.794, 5.804, -8.982], [-1.925, 5.828, -8.944], [-5.756, 9.656, -8.909], [-1.961, 1.953, -8.86], [-9.654, 9.667, -8.792], [-5.803, 7.716, -7.558], [-5.798, 3.89, -7.564], [-1.932, 3.905, -7.534], [-9.654, 7.701, -7.504], [1.94, 3.89, -7.488], [-11.596, 7.736, -6.144], [-3.862, 7.738, -6.179], [-7.716, 7.734, -6.154], [-0.01, 3.877, -6.15], [-3.874, 3.873, -6.17], [0.0, 1.935, -4.788], [-7.738, 5.804, -4.788], [-7.738, 9.673, -4.788], [0.0, 5.804, -4.788], [-3.869, 5.804, -4.788], [-5.804, 9.673, -3.42], [-1.935, 5.804, -3.42], [-5.804, 5.804, -3.42], [-9.673, 9.673, -3.42], [-1.935, 1.935, -3.42], [-9.673, 7.738, -2.052], [-5.804, 3.869, -2.052], [-5.804, 7.738, -2.052], [1.935, 3.869, -2.052], [-1.935, 3.869, -2.052], [-3.869, 7.738, -0.684], [0.0, 3.869, -0.684], [-3.869, 3.869, -0.684], [-7.738, 7.738, -0.684], [0.0, 0.0, -0.684], [-7.738, 5.804, 0.684], [0.0, 5.804, 0.684], [-3.869, 5.804, 0.684], [-7.738, 9.673, 0.684], [0.0, 1.935, 0.684], [-1.935, 5.804, 2.052], [-9.673, 9.673, 2.052], [-1.935, 1.935, 2.052], [-5.804, 5.804, 2.052], [-5.804, 9.673, 2.052], [-5.804, 3.869, 3.42], [1.935, 3.869, 3.42], [-1.935, 3.869, 3.42], [-5.804, 7.738, 3.42], [-9.673, 7.738, 3.42], [0.0, 3.869, 4.788], [-7.738, 7.738, 4.788], [0.0, 0.0, 4.788], [-3.869, 3.869, 4.788], [-3.869, 7.738, 4.788], [0.004, 5.802, 6.16], [-7.759, 9.676, 6.156], [-0.011, 1.934, 6.165], [-3.861, 5.802, 6.156], [-7.748, 5.802, 6.155], [-5.804, 5.793, 7.509], [-5.824, 9.692, 7.518], [-1.926, 5.791, 7.535], [1.918, 1.941, 7.547], [-1.941, 1.928, 7.554], [-5.837, 7.737, 8.851], [-5.786, 3.866, 8.893], [-9.707, 7.74, 8.911], [-1.924, 3.869, 8.924], [1.91, 3.866, 8.929], [-3.898, 7.75, 10.177], [-7.752, 7.777, 10.243], [-3.856, 3.819, 10.282], [-0.033, 0.007, 10.313], [-0.009, 3.849, 10.339], [-3.914, 5.836, 11.606], [-7.74, 5.804, 11.6], [-7.729, 9.652, 11.645], [0.002, 5.803, 11.692], [-0.018, 1.913, 11.723], [-1.945, 6.057, 12.868], [-9.645, 9.454, 12.891], [-5.82, 9.75, 12.914], [-1.958, 1.889, 12.986], [-5.833, 5.688, 12.966], [-4.004, 7.744, 13.202], [-7.66, 9.435, 14.948], [-9.582, 7.517, 14.946], [-2.269, 7.94, 14.974], [-3.619, 3.52, 15.102], [3.335, 4.238, 15.07], [0.79, 4.836, 15.198], [-1.112, 2.934, 15.198], [-7.029, 6.861, 15.128], [-4.392, 6.049, 15.263], [-5.128, 8.756, 15.238], [1.391, 2.345, 15.283], [-1.782, 5.404, 15.304], [-5.943, 5.75, 17.419], [-3.313, 5.084, 17.515], [-3.965, 7.683, 17.395], [-1.361, 7.059, 17.38], [-2.648, 2.504, 17.495], [-0.082, 1.843, 17.488], [-9.12, 8.96, 17.444], [-0.699, 4.421, 17.495], [1.881, 3.78, 17.496], [-7.186, 10.893, 17.407], [-8.513, 6.43, 17.388], [-6.584, 8.334, 17.431], [-6.958, 6.815, 19.648], [-4.391, 6.19, 19.688], [-5.042, 8.759, 19.652], [-2.448, 8.099, 19.615], [-3.706, 3.582, 19.683], [-1.148, 2.922, 19.722], [1.422, 2.297, 19.747], [-1.79, 5.517, 19.664], [0.808, 4.855, 19.689], [3.387, 4.226, 19.743], [-9.568, 7.453, 19.705], [-7.624, 9.408, 19.752]]}}, {"contact_face": "(10-10)", "contact_strains_percent": [1.9, -2.6], "area_angstrom2": 74.9, "formula": "Al40P45Zn60", "electron_barrier_eV": 0.84, "hole_barrier_eV": 1.42, "interface_energy_J_per_m2": 0.66, "rough_electron_barriers_at_the_semiconductors_upper_and_lower_faces_from_the_field_in_its_middle_eV": null, "k_mesh": [6, 2, 1], "largest_force_eV_per_angstrom": 0.072, "relaxation_settled": true, "thickest_mixed_layer_angstrom": 0.0, "contact_atoms": 60, "contact_atoms_over_3.6_angstrom_from_the_semiconductors": 43, "structure_from_the_learned_potential": {"lattice_angstrom": [[3.869, 3.869, 0.0], [-11.608, 7.738, 0.0], [-4.093, 1.463, 35.902]], "species": ["Zn", "Zn", "Zn", "Zn", "Zn", "Zn", "Zn", "Zn", "Zn", "Zn", "Zn", "Zn", "Zn", "Zn", "Zn", "Zn", "Zn", "Zn", "Zn", "P", "P", "P", "P", "P", "Al", "Al", "Al", "Al", "Al", "P", "P", "P", "P", "P", "Al", "Al", "Al", "Al", "Al", "P", "P", "P", "P", "P", "Al", "Al", "Al", "Al", "Al", "P", "P", "P", "P", "P", "Al", "Al", "Al", "Al", "Al", "P", "P", "P", "P", "P", "Al", "Al", "Al", "Al", "Al", "P", "P", "P", "P", "P", "Al", "Al", "Al", "Al", "Al", "P", "P", "P", "P", "P", "Al", "Al", "Al", "Al", "Al", "P", "P", "P", "P", "P", "Al", "Al", "Al", "Al", "Al", "P", "P", "P", "P", "P", "Zn", "Zn", "Zn", "Zn", "Zn", "Zn", "Zn", "Zn", "Zn", "Zn", "Zn", "Zn", "Zn", "Zn", "Zn", "Zn", "Zn", "Zn", "Zn", "Zn", "Zn", "Zn", "Zn", "Zn", "Zn", "Zn", "Zn", "Zn", "Zn", "Zn", "Zn", "Zn", "Zn", "Zn", "Zn", "Zn", "Zn", "Zn", "Zn", "Zn", "Zn"], "cartesian_positions_angstrom": [[-3.629, 7.534, -14.035], [-6.942, 10.853, -13.92], [-3.057, 4.875, -14.009], [-2.377, 2.335, -13.868], [-1.084, 6.904, -13.946], [-0.445, 4.293, -13.986], [-8.846, 8.875, -13.853], [-8.078, 6.308, -13.919], [0.181, 1.766, -13.758], [-6.127, 8.074, -13.642], [-5.587, 5.546, -13.81], [2.106, 3.671, -13.533], [-1.788, 5.538, -11.945], [-5.875, 9.821, -11.866], [-3.904, 3.863, -11.698], [-7.692, 7.74, -11.6], [3.707, 3.903, -11.55], [-4.139, 7.745, -11.579], [0.423, 3.818, -11.566], [-3.852, 5.794, -10.336], [0.028, 1.94, -10.286], [0.009, 5.814, -10.309], [-7.738, 9.668, -10.246], [-7.769, 5.811, -10.257], [-1.889, 1.954, -8.914], [-5.785, 5.79, -8.912], [1.904, 1.923, -8.874], [-1.927, 5.804, -8.886], [-5.813, 9.683, -8.825], [1.933, 3.883, -7.548], [-1.934, 7.739, -7.54], [-5.798, 7.715, -7.53], [-1.942, 3.871, -7.537], [-9.67, 7.749, -7.496], [-11.619, 7.742, -6.146], [-3.866, 7.737, -6.148], [-7.732, 7.735, -6.142], [0.002, 3.87, -6.156], [-3.868, 3.87, -6.15], [0.0, 1.935, -4.788], [-7.738, 5.804, -4.788], [-7.738, 9.673, -4.788], [0.0, 5.804, -4.788], [-3.869, 5.804, -4.788], [-5.804, 9.673, -3.42], [-1.935, 5.804, -3.42], [-5.804, 5.804, -3.42], [-9.673, 9.673, -3.42], [-1.935, 1.935, -3.42], [-9.673, 7.738, -2.052], [-5.804, 3.869, -2.052], [-5.804, 7.738, -2.052], [1.935, 3.869, -2.052], [-1.935, 3.869, -2.052], [-3.869, 7.738, -0.684], [0.0, 3.869, -0.684], [-3.869, 3.869, -0.684], [-7.738, 7.738, -0.684], [0.0, 0.0, -0.684], [-7.738, 5.804, 0.684], [0.0, 5.804, 0.684], [-3.869, 5.804, 0.684], [-7.738, 9.673, 0.684], [0.0, 1.935, 0.684], [-1.935, 5.804, 2.052], [-9.673, 9.673, 2.052], [-1.935, 1.935, 2.052], [-5.804, 5.804, 2.052], [-5.804, 9.673, 2.052], [-5.804, 3.869, 3.42], [1.935, 3.869, 3.42], [-1.935, 3.869, 3.42], [-5.804, 7.738, 3.42], [-9.673, 7.738, 3.42], [0.0, 3.869, 4.788], [-7.738, 7.738, 4.788], [0.0, 0.0, 4.788], [-3.869, 3.869, 4.788], [-3.869, 7.738, 4.788], [-0.003, 5.804, 6.156], [-7.735, 9.672, 6.157], [0.006, 1.933, 6.155], [-3.874, 5.805, 6.155], [-7.739, 5.803, 6.158], [-1.94, 5.81, 7.527], [-5.806, 5.8, 7.534], [-1.931, 1.932, 7.521], [-5.802, 9.67, 7.534], [1.939, 1.932, 7.53], [-1.937, 3.869, 8.884], [-5.809, 7.735, 8.907], [-1.942, 7.737, 8.911], [-9.664, 7.736, 8.906], [1.94, 3.869, 8.896], [-3.882, 7.735, 10.282], [-3.861, 3.86, 10.264], [-0.005, 3.887, 10.248], [-7.734, 7.743, 10.288], [-7.732, 11.586, 10.266], [-7.753, 5.804, 11.654], [-3.861, 5.785, 11.641], [-0.013, 1.942, 11.595], [0.008, 5.798, 11.646], [-7.731, 9.676, 11.677], [-5.801, 5.685, 12.853], [-1.931, 5.817, 12.869], [-1.922, 1.903, 12.865], [-5.801, 9.734, 12.922], [1.905, 2.02, 12.836], [-0.023, 2.201, 14.703], [1.917, 4.094, 14.995], [-5.212, 3.514, 14.986], [-10.99, 7.351, 15.012], [-3.924, 8.001, 15.017], [-8.402, 6.718, 15.066], [-0.679, 4.78, 15.0], [-3.3, 5.425, 15.062], [-5.858, 6.077, 15.308], [-6.49, 8.601, 15.184], [-2.624, 2.893, 15.16], [-9.056, 9.256, 15.227], [-7.397, 5.623, 17.401], [-4.761, 4.973, 17.401], [-9.972, 6.298, 17.405], [2.89, 3.088, 17.389], [0.34, 3.679, 17.265], [-2.182, 4.349, 17.406], [-8.044, 8.246, 17.441], [-5.445, 7.572, 17.48], [0.96, 1.13, 17.369], [-1.587, 1.759, 17.376], [-4.146, 2.398, 17.367], [-2.83, 6.929, 17.364], [-8.661, 6.034, 19.697], [-6.03, 5.339, 19.717], [-7.389, 10.563, 19.669], [1.641, 3.429, 19.82], [-0.933, 4.077, 19.794], [-3.462, 4.691, 19.708], [-9.364, 8.624, 19.78], [-6.716, 7.968, 19.739], [-0.293, 1.527, 19.692], [-2.846, 2.127, 19.746], [-1.537, 6.606, 19.789], [-4.092, 7.298, 19.713]]}, "structure_relaxed_in_r2scan": {"lattice_angstrom": [[3.869, 3.869, 0.0], [-11.608, 7.738, 0.0], [-4.102, 1.394, 35.874]], "species": ["Zn", "Zn", "Zn", "Zn", "Zn", "Zn", "Zn", "Zn", "Zn", "Zn", "Zn", "Zn", "Zn", "Zn", "Zn", "Zn", "Zn", "Zn", "Zn", "P", "P", "P", "P", "P", "Al", "Al", "Al", "Al", "Al", "P", "P", "P", "P", "P", "Al", "Al", "Al", "Al", "Al", "P", "P", "P", "P", "P", "Al", "Al", "Al", "Al", "Al", "P", "P", "P", "P", "P", "Al", "Al", "Al", "Al", "Al", "P", "P", "P", "P", "P", "Al", "Al", "Al", "Al", "Al", "P", "P", "P", "P", "P", "Al", "Al", "Al", "Al", "Al", "P", "P", "P", "P", "P", "Al", "Al", "Al", "Al", "Al", "P", "P", "P", "P", "P", "Al", "Al", "Al", "Al", "Al", "P", "P", "P", "P", "P", "Zn", "Zn", "Zn", "Zn", "Zn", "Zn", "Zn", "Zn", "Zn", "Zn", "Zn", "Zn", "Zn", "Zn", "Zn", "Zn", "Zn", "Zn", "Zn", "Zn", "Zn", "Zn", "Zn", "Zn", "Zn", "Zn", "Zn", "Zn", "Zn", "Zn", "Zn", "Zn", "Zn", "Zn", "Zn", "Zn", "Zn", "Zn", "Zn", "Zn", "Zn"], "cartesian_positions_angstrom": [[-3.588, 7.567, -13.998], [-6.928, 10.87, -13.913], [-3.054, 4.915, -14.032], [-2.4, 2.376, -13.838], [-1.099, 6.934, -13.947], [-0.494, 4.292, -13.96], [-8.872, 8.892, -13.784], [-8.079, 6.335, -13.93], [0.161, 1.769, -13.684], [-6.067, 8.079, -13.602], [-5.571, 5.572, -13.795], [2.075, 3.698, -13.596], [-1.759, 5.52, -11.945], [-5.888, 9.868, -11.847], [-3.907, 3.844, -11.715], [-7.651, 7.738, -11.605], [3.578, 3.857, -11.547], [-4.221, 7.724, -11.563], [0.507, 3.809, -11.56], [-3.849, 5.772, -10.35], [0.02, 1.922, -10.318], [0.021, 5.804, -10.308], [-7.752, 9.647, -10.236], [-7.774, 5.796, -10.275], [-1.873, 1.951, -8.928], [-5.788, 5.78, -8.931], [1.881, 1.916, -8.896], [-1.926, 5.796, -8.896], [-5.814, 9.683, -8.835], [1.93, 3.877, -7.552], [-1.937, 7.736, -7.542], [-5.799, 7.708, -7.537], [-1.937, 3.867, -7.535], [-9.674, 7.748, -7.495], [-11.625, 7.74, -6.155], [-3.869, 7.736, -6.158], [-7.733, 7.735, -6.151], [0.005, 3.872, -6.165], [-3.868, 3.868, -6.16], [0.0, 1.935, -4.788], [-7.738, 5.804, -4.788], [-7.738, 9.673, -4.788], [0.0, 5.804, -4.788], [-3.869, 5.804, -4.788], [-5.804, 9.673, -3.42], [-1.935, 5.804, -3.42], [-5.804, 5.804, -3.42], [-9.673, 9.673, -3.42], [-1.935, 1.935, -3.42], [-9.673, 7.738, -2.052], [-5.804, 3.869, -2.052], [-5.804, 7.738, -2.052], [1.935, 3.869, -2.052], [-1.935, 3.869, -2.052], [-3.869, 7.738, -0.684], [0.0, 3.869, -0.684], [-3.869, 3.869, -0.684], [-7.738, 7.738, -0.684], [0.0, 0.0, -0.684], [-7.738, 5.804, 0.684], [0.0, 5.804, 0.684], [-3.869, 5.804, 0.684], [-7.738, 9.673, 0.684], [0.0, 1.935, 0.684], [-1.935, 5.804, 2.052], [-9.673, 9.673, 2.052], [-1.935, 1.935, 2.052], [-5.804, 5.804, 2.052], [-5.804, 9.673, 2.052], [-5.804, 3.869, 3.42], [1.935, 3.869, 3.42], [-1.935, 3.869, 3.42], [-5.804, 7.738, 3.42], [-9.673, 7.738, 3.42], [0.0, 3.869, 4.788], [-7.738, 7.738, 4.788], [0.0, 0.0, 4.788], [-3.869, 3.869, 4.788], [-3.869, 7.738, 4.788], [-0.001, 5.804, 6.157], [-7.736, 9.674, 6.159], [0.004, 1.934, 6.155], [-3.876, 5.806, 6.156], [-7.741, 5.804, 6.157], [-1.94, 5.814, 7.53], [-5.809, 5.804, 7.537], [-1.93, 1.932, 7.527], [-5.802, 9.674, 7.54], [1.937, 1.936, 7.535], [-1.938, 3.871, 8.88], [-5.811, 7.737, 8.906], [-1.943, 7.743, 8.909], [-9.666, 7.743, 8.906], [1.94, 3.871, 8.903], [-3.883, 7.743, 10.284], [-3.862, 3.87, 10.262], [-0.012, 3.892, 10.253], [-7.738, 7.744, 10.29], [-7.728, 11.6, 10.276], [-7.769, 5.81, 11.656], [-3.843, 5.792, 11.634], [-0.019, 1.957, 11.612], [-0.004, 5.809, 11.641], [-7.723, 9.683, 11.667], [-5.797, 5.664, 12.804], [-1.927, 5.782, 12.891], [-1.945, 1.86, 12.858], [-5.808, 9.705, 12.938], [1.919, 2.052, 12.82], [-0.029, 2.157, 14.683], [1.887, 4.07, 14.978], [-5.228, 3.505, 14.988], [-11.004, 7.326, 15.035], [-3.942, 7.989, 15.037], [-8.414, 6.682, 15.072], [-0.679, 4.752, 15.002], [-3.301, 5.406, 15.067], [-5.86, 6.06, 15.257], [-6.517, 8.584, 15.16], [-2.615, 2.853, 15.162], [-9.09, 9.208, 15.207], [-7.378, 5.623, 17.39], [-4.763, 5.002, 17.418], [-9.971, 6.289, 17.382], [2.905, 3.09, 17.348], [0.357, 3.707, 17.347], [-2.185, 4.378, 17.406], [-8.044, 8.232, 17.454], [-5.44, 7.597, 17.442], [0.973, 1.147, 17.42], [-1.581, 1.769, 17.409], [-4.145, 2.412, 17.374], [-2.822, 6.937, 17.384], [-8.66, 6.066, 19.651], [-6.049, 5.322, 19.699], [-7.371, 10.582, 19.636], [1.669, 3.454, 19.77], [-0.935, 4.086, 19.809], [-3.464, 4.686, 19.715], [-9.342, 8.643, 19.815], [-6.691, 7.981, 19.699], [-0.27, 1.571, 19.73], [-2.849, 2.137, 19.757], [-1.545, 6.607, 19.808], [-4.112, 7.284, 19.693]]}}, {"contact_face": "(0001)", "contact_strains_percent": [6.2, -5.8], "area_angstrom2": 89.8, "formula": "Al48P54Zn74", "electron_barrier_eV": 0.8, "hole_barrier_eV": 1.46, "interface_energy_J_per_m2": 0.43, "rough_electron_barriers_at_the_semiconductors_upper_and_lower_faces_from_the_field_in_its_middle_eV": null, "k_mesh": [4, 2, 1], "largest_force_eV_per_angstrom": 0.051, "relaxation_settled": true, "thickest_mixed_layer_angstrom": 0.0, "contact_atoms": 74, "contact_atoms_over_3.6_angstrom_from_the_semiconductors": 53, "structure_from_the_learned_potential": {"lattice_angstrom": [[7.738, 0.0, 0.0], [0.0, 11.608, 0.0], [0.598, 4.728, 36.022]], "species": ["Zn", "Zn", "Zn", "Zn", "Zn", "Zn", "Zn", "Zn", "Zn", "Zn", "Zn", "Zn", "Zn", "Zn", "Zn", "Zn", "Zn", "Zn", "Zn", "Zn", "Zn", "Zn", "P", "P", "P", "P", "P", "P", "Al", "Al", "Al", "Al", "Al", "Al", "P", "P", "P", "P", "P", "P", "Al", "Al", "Al", "Al", "Al", "Al", "P", "P", "P", "P", "P", "P", "Al", "Al", "Al", "Al", "Al", "Al", "P", "P", "P", "P", "P", "P", "Al", "Al", "Al", "Al", "Al", "Al", "P", "P", "P", "P", "P", "P", "Al", "Al", "Al", "Al", "Al", "Al", "P", "P", "P", "P", "P", "P", "Al", "Al", "Al", "Al", "Al", "Al", "P", "P", "P", "P", "P", "P", "Al", "Al", "Al", "Al", "Al", "Al", "P", "P", "P", "P", "P", "P", "Al", "Al", "Al", "Al", "Al", "Al", "P", "P", "P", "P", "P", "P", "Zn", "Zn", "Zn", "Zn", "Zn", "Zn", "Zn", "Zn", "Zn", "Zn", "Zn", "Zn", "Zn", "Zn", "Zn", "Zn", "Zn", "Zn", "Zn", "Zn", "Zn", "Zn", "Zn", "Zn", "Zn", "Zn", "Zn", "Zn", "Zn", "Zn", "Zn", "Zn", "Zn", "Zn", "Zn", "Zn", "Zn", "Zn", "Zn", "Zn", "Zn", "Zn", "Zn", "Zn", "Zn", "Zn", "Zn", "Zn", "Zn", "Zn", "Zn", "Zn"], "cartesian_positions_angstrom": [[4.525, 7.778, -14.008], [4.416, 0.723, -14.042], [4.402, 3.382, -13.951], [7.098, 7.792, -14.075], [7.068, 3.343, -13.827], [1.868, 0.717, -13.467], [7.053, 0.659, -14.016], [0.586, 5.634, -13.291], [3.204, 10.02, -13.713], [1.927, 7.793, -13.538], [5.804, 5.58, -13.905], [5.786, 10.001, -13.92], [3.234, 5.629, -13.378], [1.896, 3.366, -13.356], [0.578, 9.975, -13.422], [5.743, 1.961, -12.149], [3.665, 11.58, -11.618], [0.253, 3.893, -11.415], [3.654, 3.859, -11.483], [3.664, 7.719, -11.516], [0.158, 7.762, -11.533], [7.947, 0.023, -11.518], [3.927, 1.891, -10.284], [3.854, 9.68, -10.325], [0.005, 5.847, -10.252], [7.707, 1.932, -10.249], [3.852, 5.792, -10.263], [7.746, 9.692, -10.292], [5.793, 5.812, -8.91], [1.945, 9.669, -8.918], [5.79, 9.676, -8.946], [1.936, 5.822, -8.882], [1.947, 1.924, -8.887], [5.805, 1.921, -8.819], [1.937, 3.868, -7.538], [1.943, 11.599, -7.536], [5.805, 11.575, -7.519], [5.8, 7.752, -7.552], [1.939, 7.752, -7.525], [5.803, 3.885, -7.523], [3.872, -0.003, -6.15], [3.868, 3.87, -6.151], [3.874, 7.742, -6.161], [0.006, -0.004, -6.154], [0.004, 3.868, -6.153], [-0.004, 7.742, -6.166], [3.869, 1.935, -4.788], [3.869, 5.804, -4.788], [3.869, 9.673, -4.788], [0.0, 1.935, -4.788], [0.0, 5.804, -4.788], [0.0, 9.673, -4.788], [5.804, 9.673, -3.42], [5.804, 1.935, -3.42], [5.804, 5.804, -3.42], [1.935, 9.673, -3.42], [1.935, 1.935, -3.42], [1.935, 5.804, -3.42], [5.804, 11.608, -2.052], [5.804, 3.869, -2.052], [5.804, 7.738, -2.052], [1.935, 11.608, -2.052], [1.935, 3.869, -2.052], [1.935, 7.738, -2.052], [0.0, 7.738, -0.684], [0.0, 0.0, -0.684], [0.0, 3.869, -0.684], [3.869, 7.738, -0.684], [3.869, 0.0, -0.684], [3.869, 3.869, -0.684], [0.0, 9.673, 0.684], [0.0, 1.935, 0.684], [0.0, 5.804, 0.684], [3.869, 9.673, 0.684], [3.869, 1.935, 0.684], [3.869, 5.804, 0.684], [1.935, 5.804, 2.052], [1.935, 9.673, 2.052], [1.935, 1.935, 2.052], [5.804, 5.804, 2.052], [5.804, 9.673, 2.052], [5.804, 1.935, 2.052], [1.935, 7.738, 3.42], [1.935, 11.608, 3.42], [1.935, 3.869, 3.42], [5.804, 7.738, 3.42], [5.804, 11.608, 3.42], [5.804, 3.869, 3.42], [3.869, 3.869, 4.788], [3.869, 7.738, 4.788], [3.869, 0.0, 4.788], [7.738, 3.869, 4.788], [7.738, 7.738, 4.788], [7.738, 0.0, 4.788], [3.869, 5.802, 6.159], [3.869, 9.674, 6.153], [3.869, 1.935, 6.164], [7.738, 5.8, 6.159], [7.737, 9.676, 6.155], [7.738, 1.933, 6.167], [1.935, 9.678, 7.515], [5.804, 5.798, 7.527], [5.802, 9.676, 7.519], [1.936, 1.934, 7.535], [1.935, 5.796, 7.525], [5.802, 1.934, 7.537], [1.936, -0.01, 8.909], [5.808, 7.742, 8.887], [1.923, 7.744, 8.878], [5.8, 11.597, 8.912], [5.804, 3.871, 8.918], [1.936, 3.868, 8.915], [3.86, 7.734, 10.215], [3.867, 0.024, 10.275], [0.001, 11.599, 10.27], [3.869, 3.851, 10.282], [7.742, 3.872, 10.282], [0.001, 7.744, 10.254], [3.865, 9.641, 11.668], [3.848, 5.829, 11.632], [7.758, 1.928, 11.634], [-0.004, 9.665, 11.637], [7.74, 5.824, 11.632], [3.879, 1.926, 11.679], [1.956, 1.767, 12.892], [5.826, 9.813, 12.927], [1.931, 5.864, 12.911], [5.816, 1.768, 12.869], [5.783, 5.901, 12.86], [1.908, 9.857, 12.925], [3.81, 7.982, 13.583], [7.724, 2.203, 14.558], [7.688, 6.67, 14.514], [3.805, 4.414, 15.026], [3.861, -0.059, 15.171], [6.436, 11.566, 14.938], [1.297, -0.04, 14.857], [0.008, 9.265, 14.654], [6.402, 4.367, 14.961], [1.218, 4.395, 15.051], [2.451, 6.675, 15.324], [5.19, 6.636, 15.244], [5.236, 9.25, 15.386], [2.51, 2.192, 15.394], [5.126, 2.196, 15.313], [2.544, 9.318, 15.495], [4.843, 5.408, 17.516], [5.753, 7.779, 17.465], [4.137, 10.08, 17.612], [5.283, 0.757, 17.498], [6.338, 3.132, 17.479], [7.453, 5.453, 17.141], [0.588, 7.912, 16.843], [6.792, 10.075, 17.394], [0.096, 0.786, 17.174], [1.175, 3.099, 17.502], [2.266, 5.404, 17.597], [3.004, 7.802, 17.851], [1.556, 10.129, 17.84], [2.639, 0.795, 17.665], [3.762, 3.092, 17.584], [3.565, 4.619, 19.891], [4.644, 6.891, 19.769], [3.086, 9.184, 20.157], [4.058, 11.55, 19.816], [5.066, 2.318, 19.779], [6.215, 4.628, 19.794], [7.38, 6.921, 19.295], [5.672, 9.176, 19.766], [6.652, 11.542, 19.672], [7.672, 2.282, 19.619], [1.028, 4.61, 19.732], [1.91, 6.915, 20.462], [0.498, 9.234, 19.98], [1.519, 11.587, 20.034], [2.477, 2.334, 20.085]]}, "structure_relaxed_in_r2scan": {"lattice_angstrom": [[7.738, 0.0, 0.0], [0.0, 11.608, 0.0], [0.595, 4.628, 35.833]], "species": ["Zn", "Zn", "Zn", "Zn", "Zn", "Zn", "Zn", "Zn", "Zn", "Zn", "Zn", "Zn", "Zn", "Zn", "Zn", "Zn", "Zn", "Zn", "Zn", "Zn", "Zn", "Zn", "P", "P", "P", "P", "P", "P", "Al", "Al", "Al", "Al", "Al", "Al", "P", "P", "P", "P", "P", "P", "Al", "Al", "Al", "Al", "Al", "Al", "P", "P", "P", "P", "P", "P", "Al", "Al", "Al", "Al", "Al", "Al", "P", "P", "P", "P", "P", "P", "Al", "Al", "Al", "Al", "Al", "Al", "P", "P", "P", "P", "P", "P", "Al", "Al", "Al", "Al", "Al", "Al", "P", "P", "P", "P", "P", "P", "Al", "Al", "Al", "Al", "Al", "Al", "P", "P", "P", "P", "P", "P", "Al", "Al", "Al", "Al", "Al", "Al", "P", "P", "P", "P", "P", "P", "Al", "Al", "Al", "Al", "Al", "Al", "P", "P", "P", "P", "P", "P", "Zn", "Zn", "Zn", "Zn", "Zn", "Zn", "Zn", "Zn", "Zn", "Zn", "Zn", "Zn", "Zn", "Zn", "Zn", "Zn", "Zn", "Zn", "Zn", "Zn", "Zn", "Zn", "Zn", "Zn", "Zn", "Zn", "Zn", "Zn", "Zn", "Zn", "Zn", "Zn", "Zn", "Zn", "Zn", "Zn", "Zn", "Zn", "Zn", "Zn", "Zn", "Zn", "Zn", "Zn", "Zn", "Zn", "Zn", "Zn", "Zn", "Zn", "Zn", "Zn"], "cartesian_positions_angstrom": [[4.577, 7.819, -13.884], [4.477, 0.781, -14.008], [4.448, 3.416, -13.874], [7.092, 7.814, -13.925], [7.104, 3.356, -13.873], [1.915, 0.776, -13.425], [7.089, 0.747, -14.041], [0.638, 5.639, -13.298], [3.23, 10.065, -13.74], [1.953, 7.823, -13.59], [5.839, 5.606, -13.861], [5.806, 10.079, -13.814], [3.254, 5.654, -13.336], [1.937, 3.374, -13.302], [0.636, 10.041, -13.621], [5.804, 1.994, -12.12], [3.712, 11.584, -11.638], [0.243, 3.857, -11.444], [3.693, 3.835, -11.461], [3.65, 7.72, -11.48], [0.241, 7.745, -11.488], [7.937, -0.016, -11.604], [3.903, 1.867, -10.277], [3.836, 9.691, -10.325], [-0.006, 5.804, -10.265], [7.688, 1.886, -10.285], [3.828, 5.78, -10.263], [7.738, 9.695, -10.306], [5.785, 5.808, -8.933], [1.924, 9.677, -8.927], [5.785, 9.666, -8.967], [1.913, 5.806, -8.887], [1.928, 1.914, -8.896], [5.795, 1.902, -8.83], [1.925, 3.854, -7.537], [1.929, 11.599, -7.531], [5.798, 11.562, -7.519], [5.79, 7.744, -7.558], [1.926, 7.75, -7.531], [5.797, 3.878, -7.536], [3.864, -0.004, -6.157], [3.863, 3.868, -6.161], [3.865, 7.741, -6.172], [-0.004, -0.005, -6.157], [-0.008, 3.867, -6.16], [-0.013, 7.742, -6.174], [3.869, 1.935, -4.788], [3.869, 5.804, -4.788], [3.869, 9.673, -4.788], [0.0, 1.935, -4.788], [0.0, 5.804, -4.788], [0.0, 9.673, -4.788], [5.804, 9.673, -3.42], [5.804, 1.935, -3.42], [5.804, 5.804, -3.42], [1.935, 9.673, -3.42], [1.935, 1.935, -3.42], [1.935, 5.804, -3.42], [5.804, 11.608, -2.052], [5.804, 3.869, -2.052], [5.804, 7.738, -2.052], [1.935, 11.608, -2.052], [1.935, 3.869, -2.052], [1.935, 7.738, -2.052], [0.0, 7.738, -0.684], [0.0, 0.0, -0.684], [0.0, 3.869, -0.684], [3.869, 7.738, -0.684], [3.869, 0.0, -0.684], [3.869, 3.869, -0.684], [0.0, 9.673, 0.684], [0.0, 1.935, 0.684], [0.0, 5.804, 0.684], [3.869, 9.673, 0.684], [3.869, 1.935, 0.684], [3.869, 5.804, 0.684], [1.935, 5.804, 2.052], [1.935, 9.673, 2.052], [1.935, 1.935, 2.052], [5.804, 5.804, 2.052], [5.804, 9.673, 2.052], [5.804, 1.935, 2.052], [1.935, 7.738, 3.42], [1.935, 11.608, 3.42], [1.935, 3.869, 3.42], [5.804, 7.738, 3.42], [5.804, 11.608, 3.42], [5.804, 3.869, 3.42], [3.869, 3.869, 4.788], [3.869, 7.738, 4.788], [3.869, 0.0, 4.788], [7.738, 3.869, 4.788], [7.738, 7.738, 4.788], [7.738, 0.0, 4.788], [3.868, 5.805, 6.165], [3.87, 9.677, 6.159], [3.87, 1.938, 6.173], [7.738, 5.805, 6.168], [7.738, 9.676, 6.159], [7.738, 1.938, 6.174], [1.934, 9.686, 7.528], [5.801, 5.811, 7.542], [5.804, 9.685, 7.531], [1.935, 1.946, 7.554], [1.935, 5.808, 7.543], [5.804, 1.947, 7.556], [1.93, -0.001, 8.919], [5.807, 7.756, 8.906], [1.926, 7.758, 8.901], [5.81, 11.606, 8.921], [5.802, 3.89, 8.937], [1.936, 3.886, 8.938], [3.863, 7.765, 10.251], [3.868, 0.054, 10.276], [0.003, 11.604, 10.312], [3.869, 3.872, 10.316], [7.738, 3.89, 10.316], [-0.0, 7.764, 10.287], [3.865, 9.689, 11.69], [3.86, 5.866, 11.69], [7.732, 1.946, 11.657], [-0.004, 9.667, 11.686], [7.75, 5.852, 11.659], [3.875, 1.939, 11.681], [1.95, 1.652, 12.852], [5.811, 9.885, 12.961], [1.929, 5.851, 12.947], [5.788, 1.605, 12.873], [5.811, 5.853, 12.902], [1.919, 9.893, 12.958], [3.816, 7.982, 13.565], [7.75, 2.237, 14.467], [7.715, 6.656, 14.568], [3.844, 4.42, 15.13], [3.904, -0.104, 15.268], [6.463, 11.563, 14.963], [1.32, -0.028, 14.926], [0.015, 9.265, 14.673], [6.437, 4.368, 15.005], [1.245, 4.403, 15.074], [2.493, 6.667, 15.346], [5.211, 6.632, 15.261], [5.244, 9.206, 15.398], [2.571, 2.207, 15.284], [5.164, 2.199, 15.279], [2.548, 9.273, 15.468], [4.903, 5.325, 17.47], [5.7, 7.748, 17.485], [4.067, 10.056, 17.602], [5.241, 0.716, 17.444], [6.376, 3.063, 17.454], [7.489, 5.429, 17.223], [0.485, 7.902, 16.857], [6.717, 10.076, 17.427], [0.043, 0.775, 17.216], [1.178, 3.035, 17.431], [2.342, 5.305, 17.507], [2.933, 7.767, 17.797], [1.492, 10.096, 17.692], [2.6, 0.732, 17.513], [3.785, 3.016, 17.562], [3.638, 4.575, 19.763], [4.642, 6.874, 19.713], [2.954, 9.208, 20.086], [3.98, 11.576, 19.788], [5.13, 2.278, 19.732], [6.279, 4.561, 19.674], [7.328, 6.904, 19.382], [5.539, 9.23, 19.712], [6.562, 11.619, 19.621], [7.724, 2.286, 19.67], [1.111, 4.563, 19.648], [1.972, 6.874, 20.292], [0.365, 9.293, 19.83], [1.432, 11.613, 19.83], [2.54, 2.288, 19.857]]}}], "notes_on_the_results": {"why_null": "Values of barrier_standard_error_eV, barrier_standard_error_is and rough_electron_barriers_at_the_semiconductors_upper_and_lower_faces_from_the_field_in_its_middle_eV that aren't known to be sound are left out.", "notes": ["in cells 1, 2, 3 and 4 the two interfaces together are rich in the semiconductor's anions, as the search could choose among a face's endings and add atoms; a real contact with fewer to draw on could have another barrier", "the search could add or remove atoms at the chemical potentials given, as if from a reservoir, and the interface energy includes what that gained; had the two crystals been their only source, with pure elements left over, the same cells would give 0.96 J/m², or less if those elements reacted in turn", "in cell 3 the thin contact has sheared, changed its structure or lost its order, as most atoms in its middle have left its crystal's sites, and the interface energy includes what that gained", "the learned potential has this contact's own cell up to 12% from r²SCAN's, so its choice of cells is less sure"]}, "run_times": ["structure search with the learned potential PET-MAD, 5 runs (126 to 188 atoms): 655 to 1,297 s each on 16 vCPUs (AMD EPYC, Intel Xeon).", "r²SCAN relaxation in our DFT code, 4 runs (145 to 188 atoms): 156 to 260 s each on 16 vCPUs (AMD EPYC).", "r²SCAN single point in our DFT code (188 atoms): 1,315 s on 16 vCPUs (Intel Xeon).", "r²SCAN single point in our DFT code, 3 runs (145 to 176 atoms): 133 to 164 s each on 16 vCPUs (AMD EPYC).", "r²SCAN relaxation of the bulk contact, strained and unstrained, in our DFT code, 4 runs (2 atoms): 479 to 1,097 s each on 4 vCPUs (Intel Xeon)."]}